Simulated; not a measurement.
{"property": "adsorption energy", "adsorbate": "Nb(NMe2)5", "adsorbate_name": "pentakis(dimethylamido)niobium", "adsorbate_formula": "C10H30N5Nb", "surface": "bare Cu(111)", "series": ["Adsorption of compounds of Nb on bare Cu(111), changing the ligands", "Adsorption of Nb(NMe2)5 on the metals, nitrides and oxides that meet in selective deposition, changing the surface"], "definition": "The energy of the slab with one adsorbate, less those of the relaxed clean slab and the free adsorbate, so that a negative one means binding. It has no zero-point, thermal or spin–orbit term.", "method": "Plane-wave PAW DFT, with a dipole correction and Gaussian smearing of 0.2 eV, extrapolated to none. r²SCAN+rVV10 relaxed the slabs at a cutoff of 570 eV with a shifted 2×2 mesh, and their energies are single points with a shifted 3×3 mesh. rev-vdW-DF2 and vdW-DF2 each relaxed the lowest structure and its references again, with no search of its own (so a looser form may be lower in it) and with the slab scaled to its own lattice, at 510 eV (570 for vdW-DF2). The free adsorbate is in a box, at Γ with 0.01 eV of smearing, relaxed from a conformer that the learned potential OrbMol chose. The DFT code's cutoffs are the middle of a smooth edge, and its single points have its search for lower electronic states. The slab's runs have no spin, and that with the adsorbate was tested for a magnetic state.", "slab": "The slab was cut from the bulk crystal, with 4 atomic layers. The lowest 2 are held at the bulk's places. Its pattern was then repeated in a wider cell. Its cell has 108 Cu, and one adsorbate on one side, which is 0.67 per nm².", "search": "The learned potential PET-MAD with D3 and another learned potential proposed poses from 240 starts and 48 further moves. DFT took a few steps in 10 trials, and went on to relax 4. The search was for the whole molecule, and didn't look for its reactions, whose products may lie much lower. Starts were put in contact, so a barrier may lie between the gas and a structure here.", "known_errors": "Against 16 measured energies of NH₃ and small organic molecules on Cu, Ag, Au and Pt, r²SCAN+rVV10 failed our check. It missed them by 0.22 eV on average (31% of their mean), always binding too strongly, and changes between like cases by 0.22 eV (42%). The other methods' errors in the energies were 11% in rev-vdW-DF2, 34% in vdW-DF2 and 55% in RPBE (4 cases). None of those adsorbates had Nb. Against the RPA on its own structures, on Cu, Ru, Mo and TiN, r²SCAN+rVV10 bound molecules more strongly by 0.42 eV on average (44%, in 38 cases), and atoms and radicals by 0.45 eV (12%, in 17). rev-vdW-DF2 did so by 21% and 13%. In 70 random cases, two searches that were at least as thorough as this one differed by over 0.05 eV in five (by up to 1.2 eV, or about 50%), and in a sixth only one of them found a minimum with the molecule whole. So a lower structure is missed in a few per cent or more. In 25 cases, 1.3 to 2 times the area moved the energy by 0.02 eV on average (1%), and 0.19 at most. On ten metallic faces two more held layers moved CO's and O's energies by 0.06 eV on average (2%), and by 0.13 at most.", "adsorption_energy_eV": {"r²SCAN+rVV10": -1.24, "rev-vdW-DF2": -0.95, "vdW-DF2": -0.79}, "agreement": "The 3 functionals agree on the sign. They span 0.45 eV, or 36% of r²SCAN+rVV10's value.", "log10_of_the_desorption_rate_per_s": {"about": "Only an estimate, which takes the binding energy for the barrier. Its prefactor of 1e16 per second is assumed, and could be off by two or three powers of ten. Each 0.1 eV of error in the energy is about another, and r²SCAN+rVV10 mostly binds too strongly, so the true rate is probably higher, and may lie outside the range. A reaction may come first.", "150 °C": {"r²SCAN+rVV10": 1, "range_over_the_functionals": [1, 7]}, "300 °C": {"r²SCAN+rVV10": 5, "range_over_the_functionals": [5, 9]}}, "in_r²SCAN+rVV10": {"geometry": {"about": "A bond here is a distance within 0.4 Å of the sum of two covalent radii, or 0.3 Å with H, and a partial one within about 0.7 Å.", "binding": "Its H is near enough to the surface's Cu for a long or partial bond.", "bonds_to_the_surface": {"adsorbate H (which had bonds to 1 C) to surface Cu": {"ang": [2.3], "bond_index_ICOBI": [0.02]}}, "height_of_its_lowest_C_over_the_outermost_Cu_ang": 3.03, "its_most_changed_bonds_free_and_adsorbed_ang": {"Nb–N": [[2.034, 2.052], [2.034, 2.049], [1.995, 1.987], [2.051, 2.049]], "C–H": [[1.102, 1.119], [1.102, 1.119], [1.102, 1.116], [1.102, 1.113]], "C–N": [[1.444, 1.429], [1.444, 1.43], [1.446, 1.454], [1.446, 1.454]]}, "largest_move_in_the_slab_but_for_H_ang": {"Cu": 0.02}, "shortest_distance_to_its_periodic_images_ang": 5.52}, "parts_of_the_energy_eV": {"straining_the_slab": 0.0, "straining_the_adsorbate": 0.05, "between_its_periodic_images_without_the_slab": -0.01, "joining_the_two_in_those_shapes": -1.28}, "rVV10's_term_within_the_whole_eV": -0.83, "bader_charges_e": {"net_on_the_adsorbate's_atoms": 0.06, "at_its_closest_bonds_before_and_after": {"adsorbate H (which had bonds to 1 C)": [-0.03, -0.04], "surface Cu": [-0.03, 0.0]}}, "dipole_of_the_free_adsorbate_debye": 0.49, "work_function_clean_and_covered_eV": [4.94, 3.88], "d_band_centre_of_the_clean_site_from_the_fermi_level_eV": {"Cu": -2.6}, "other_relaxed_structures": [{"binding": "1 of its N is bonded to 1 Cu of the surface.", "closest_bonds": ["adsorbate N (which had bonds to 2 C and 1 Nb) to surface Cu, 2.20 Å"], "energy_from_the_same_zero_eV": -0.96}], "structure": {"about": "In Å, from the slab's nearest atom, with z along the outward normal.", "cell_ang": [[13.081, 0.0, 0.0], [-6.541, 11.329, 0.0], [0.0, 0.0, 30.0]], "adsorbate": ["Nb 2.11 -2.45 4.69", "C 3.47 -4.91 3.22", "N 3.53 -3.86 4.20", "C 4.89 -3.71 4.68", "H 3.79 -5.88 3.64", "H 4.15 -4.71 2.37", "H 2.46 -5.02 2.82", "H 5.21 -4.63 5.19", "H 4.97 -2.88 5.38", "H 5.60 -3.54 3.86", "C 0.80 -0.02 3.16", "N 0.71 -1.06 4.14", "C -0.67 -1.20 4.58", "H 1.81 0.09 2.77", "H 0.14 -0.24 2.28", "H 0.45 0.95 3.54", "H -1.35 -1.39 3.74", "H -1.00 -0.27 5.07", "H -0.77 -2.02 5.29", "C 4.40 -1.06 3.03", "N 3.51 -1.05 4.15", "C 3.55 0.23 4.83", "H 4.40 -2.04 2.55", "H 4.10 -0.32 2.26", "H 5.43 -0.81 3.31", "H 2.83 0.26 5.66", "H 4.55 0.42 5.24", "H 3.31 1.07 4.15", "C 0.68 -5.14 4.85", "N 0.73 -3.87 4.15", "C -0.13 -3.88 3.01", "H 1.37 -5.15 5.70", "H -0.33 -5.32 5.24", "H 0.94 -5.98 4.20", "H -1.17 -4.13 3.27", "H 0.19 -4.65 2.26", "H -0.12 -2.91 2.50", "C 2.77 -3.40 7.51", "N 2.09 -2.43 6.67", "C 1.39 -1.44 7.47", "H 3.29 -4.14 6.90", "H 2.05 -3.93 8.15", "H 3.50 -2.91 8.17", "H 2.08 -0.90 8.12", "H 0.64 -1.92 8.12", "H 0.88 -0.72 6.83"], "nearest_atoms_of_the_slab": ["Cu 0.00 0.00 0.00", "Cu 4.36 0.01 -0.01", "Cu 0.01 -5.04 0.00", "Cu 4.37 -5.04 0.00", "Cu 0.00 -2.52 -0.03", "Cu 4.37 -2.52 -0.03", "Cu 2.19 1.27 -0.02", "Cu 2.18 -6.30 -0.02", "Cu 2.19 -3.77 -0.03", "Cu 2.18 -1.27 -0.03", "Cu -2.19 -3.78 -0.02", "Cu -2.18 -1.26 -0.01", "Cu 6.55 -1.26 -0.02", "Cu 6.55 -3.78 -0.01", "Cu -2.18 1.26 -0.01", "Cu 0.00 2.52 -0.01", "Cu 4.37 2.52 -0.01", "Cu -2.18 -6.30 -0.01", "Cu 6.55 1.26 -0.01", "Cu 0.00 -7.56 -0.01", "Cu 4.37 -7.56 -0.01", "Cu 6.55 -6.30 -0.01"]}}, "as_the_other_functionals_relaxed_it": {"rev-vdW-DF2": {"lattice_longer_by_percent": 1.3, "binding": "No atom of it is within bonding distance of the surface, and it has no ordinary hydrogen bond.", "distance_from_its_H_to_Cu_ang": 2.39}, "vdW-DF2": {"lattice_longer_by_percent": 5.4, "binding": "No atom of it is within bonding distance of the surface, and it has no ordinary hydrogen bond.", "distance_from_its_H_to_Cu_ang": 2.75}}, "orbital_levels_from_the_vacuum_eV": {"about": "An empty level within 1.2 eV of the vacuum is left out.", "r²SCAN+rVV10": {"free_adsorbate": {"highest_filled": -4.46, "lowest_empty": -1.33}}}, "runs_below": "They are those on the slab with its adsorbate, and any that ran out of memory. The references' had like inputs, and are left out with their warnings. The first steps were stopped after six on purpose, which the DFT code can call a failure.", "run_times": ["run in the DFT code that needed more memory, 2 runs: 65 to 153 s each on 8 vCPUs (AMD EPYC).", "relaxations with a learned potential, and not DFT (154 atoms): 59 s on one shared H100.", "search for poses with the learned potential PET-MAD-S 1.6.0 and D3 (154 atoms): 2,453 s on 16 vCPUs (AMD EPYC).", "r²SCAN+rVV10 first steps from several poses in the DFT code, 3 runs (154 atoms): 1,559 to 3,550 s each on 8 vCPUs (AMD EPYC).", "r²SCAN+rVV10 relaxation, 4 runs (154 atoms): 861 to 2,647 s each on 8 vCPUs (AMD EPYC).", "r²SCAN+rVV10 single point (154 atoms): 1,167 s on 32 vCPUs (AMD EPYC).", "r²SCAN+rVV10 single point, 2 runs (154 atoms): 590 to 695 s each on 16 vCPUs (AMD EPYC).", "rev-vdW-DF2 relaxation (154 atoms): 1,016 s on 8 vCPUs (AMD EPYC).", "rev-vdW-DF2 single point (154 atoms): 152 s on 32 vCPUs (Intel Xeon).", "vdW-DF2 relaxation (154 atoms): 439 s on 16 vCPUs (AMD EPYC).", "vdW-DF2 single point (154 atoms): 140 s on 32 vCPUs (Intel Xeon)."]}